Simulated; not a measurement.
{"material": "amorphous SiO₂/largely crystalline HfO₂ with an oxide layer of 50% La and 50% Pa", "family": "dipole layers between amorphous silica and largely crystalline hafnia", "design": {"dopant": "La", "codopant": "Pa", "share": 50}, "added_cations_1e14_per_cm2": {"La": 3.63, "Pa": 3.63}, "method": "Learned potentials made this structure. NEP89 quenched the two films, and PET-MAD relaxed them, and then, with every mass set to 25 u, melted the middle of the stack at 5000 K, held it at 3200 K for 4.5 ps, cooled it to 1400 K in 9 ps and then to 100 K, and relaxed it. r²SCAN at 500 eV (PAW, Γ point, dipole correction) then relaxed it for up to 12 steps, towards 0.12 eV/Å. Atoms tagged 0 stayed where the potentials put them, and those tagged 2 moved as one body. The undoped stacks' and crystalline oxides' values were calculated beforehand in the DFT code, with the same PAW files. A threshold shift is the vacuum step of a blank, which is the same stack with a layer of HfO₂, less this stack's.", "check_against_measurements": "This method missed its check: for six elements, differences between mean shifts were 0.32 V off, where 0.25 was allowed and predicting no change gives 0.44. That supports a large change's direction, and not its size. The other quantities are unchecked. No measured shift was compared for Pa.", "limits": "There is no silicon channel, gate metal or fixed charge, and the layer was put at the interface by hand. The potentials have no explicit long-range electrostatics. PET-MAD's energies favour large dipoles more than r²SCAN's do, so it probably exaggerates differences between layers. The slab's free faces can set its gap. The melt's height is fixed by an assumed volume for each oxide, which the added thickness mostly repeats.", "note": "This is one small glass. Its step scatters from glass to glass by 0.6 to 1.2 V, depending on the layer, so only the mean of many is a prediction. A state's shares are as the DFT code divides it among the atoms, and another division would give other shares.", "zero_of_the_shifts": "The blank only adds HfO₂ to HfO₂, which should shift nothing, yet its vacuum step lies 0.26 ± 0.05 V from that of the stack with no layer, for an unknown cause. So the zero of these shifts is unsure by about that much, and those from the blank were mostly more negative than the measured ones.", "threshold_shift_of_all_cells_V": {"mean": -0.387, "standard_error": 0.07, "cells": 128, "mean_from_the_stack_with_no_layer": -0.122}, "r2SCAN": {"vacuum_step_hafnia_less_silica_eV": -1.775, "slab_gap_eV": 2.826, "highest_filled_state_shares": {"Si": 0.0, "O": 0.92, "Hf": 0.04, "La": 0.04, "Pa": 0.0}, "lowest_empty_state_shares": {"Si": 0.01, "O": 0.1, "Hf": 0.0, "La": 0.0, "Pa": 0.89}, "threshold_shift_V": -0.53, "largest_force_left_eV_per_angstrom": 0.096, "dopants": {"La": {"effective_coordination_number": 4.11, "oxygen_bond_angstrom": 2.328, "share_of_its_oxygens_on_Si": 0.71, "share_of_its_oxygens_on_Hf": 0.36}, "Pa": {"effective_coordination_number": 5.72, "oxygen_bond_angstrom": 2.189, "share_of_its_oxygens_on_Si": 0.55, "share_of_its_oxygens_on_Hf": 0.45}}, "Si_O_Si_bridges": 38, "oxygens_on_one_Si": 21, "O_O_bonds": 0}, "structure_from_the_learned_potentials": {"cell_angstrom": [10.5, 10.5, 30.0], "elements": "Si O Si Si Si O O Si O O Si O O O O O Si O Si O O O O Si O Si Si O O O O Si O O O Si Si Si O O O Si Si Si Si O Si O O O O O O Si O O Si O O O O O O O O O Si O O Si O O Hf Hf O O O O Hf O Hf O O O O O O O Hf O O O O Hf Hf O O O Hf Hf O O Hf Hf O O O Hf O O O O O O O Hf Hf O Hf O O O O O O O O Hf O Hf O Hf Hf O O Hf O Hf O Hf O Hf Hf O O O La O O O O La O Pa O La O Pa O O O Pa Pa O O La O O", "tags": "000101000001100001110101011000110100001110110110101011000011010011101011212221211122111211212222122122212211221122212211112211121211211221221111111111111111111111111111", "positions_angstrom": [[4.517, 4.554, 6.317], [3.075, 4.313, 7.01], [4.161, 9.939, 6.334], [10.361, 3.194, 11.984], [8.043, 7.101, 6.4], [4.371, 0.558, 10.334], [4.951, 3.144, 5.66], [3.866, 0.668, 8.815], [1.1, 3.578, 8.677], [8.564, 9.489, 8.766], [5.426, 1.963, 6.677], [10.019, 0.411, 10.375], [8.532, 2.93, 14.796], [9.339, 2.092, 8.405], [1.422, 2.11, 6.57], [8.844, 5.83, 5.803], [1.598, 0.598, 7.15], [0.2, 4.284, 13.07], [5.79, 0.607, 11.265], [7.195, 0.394, 10.444], [9.036, 8.365, 6.462], [4.859, 4.819, 12.043], [6.899, 2.22, 7.243], [9.322, 8.775, 13.048], [2.257, 0.732, 8.629], [5.998, 5.74, 11.337], [8.61, 10.065, 10.289], [7.51, 6.721, 7.897], [4.508, 1.939, 8.031], [8.569, 0.456, 6.508], [2.776, 0.283, 13.004], [2.689, 6.971, 17.026], [5.689, 4.797, 7.424], [10.114, 9.702, 17.37], [2.621, 10.382, 6.115], [6.006, 6.187, 8.196], [9.541, 4.578, 6.519], [8.461, 1.982, 7.024], [5.781, 7.25, 11.897], [5.773, 5.928, 9.745], [8.76, 8.928, 11.428], [9.264, 9.726, 7.298], [3.629, 4.302, 15.912], [10.425, 9.942, 15.828], [1.624, 3.633, 7.124], [10.268, 3.751, 16.964], [9.019, 1.533, 14.101], [5.227, 0.574, 5.862], [3.789, 5.715, 16.795], [0.638, 4.596, 6.259], [10.367, 7.48, 13.013], [5.017, 7.252, 7.475], [9.41, 2.025, 12.608], [6.161, 8.42, 12.868], [9.304, 4.631, 8.152], [4.519, 5.859, 5.326], [5.155, 7.275, 5.849], [0.322, 10.137, 7.343], [2.389, 7.394, 18.62], [5.658, 9.812, 12.238], [6.736, 7.377, 5.465], [7.709, 0.597, 13.958], [4.384, 8.617, 5.428], [4.37, 9.854, 7.974], [7.358, 5.081, 11.85], [9.71, 3.642, 10.584], [1.427, 7.506, 12.407], [8.979, 3.137, 6.002], [1.928, 6.105, 11.872], [10.008, 3.449, 9.037], [2.422, 8.017, 13.62], [7.691, 8.376, 13.485], [3.656, 2.885, 23.154], [1.924, 6.42, 20.417], [8.899, 1.474, 22.669], [3.658, 1.513, 24.628], [1.908, 4.003, 22.852], [5.066, 0.501, 15.327], [0.157, 2.888, 23.149], [1.776, 10.053, 19.094], [5.33, 1.477, 20.554], [8.227, 5.839, 15.628], [5.404, 1.474, 22.668], [3.654, 6.773, 24.599], [9.396, 8.99, 14.965], [0.083, 2.682, 20.998], [3.589, 2.668, 20.992], [1.911, 9.26, 22.84], [7.183, 8.828, 19.181], [5.173, 2.612, 18.901], [7.156, 4.333, 24.672], [8.577, 10.202, 19.601], [3.653, 4.331, 24.674], [0.159, 8.143, 23.12], [5.404, 5.481, 24.238], [8.904, 4.0, 22.857], [4.252, 0.388, 17.733], [3.662, 9.569, 24.658], [8.909, 0.218, 24.246], [8.978, 1.415, 20.588], [5.404, 4.001, 22.862], [0.158, 4.333, 24.667], [7.159, 8.14, 23.124], [8.701, 2.5, 16.868], [0.155, 6.773, 24.592], [5.402, 6.728, 22.646], [6.953, 3.393, 17.077], [8.857, 6.262, 20.478], [5.413, 9.258, 22.843], [1.908, 6.733, 22.642], [8.963, 5.044, 18.836], [2.446, 4.424, 14.857], [7.153, 1.515, 24.63], [0.16, 9.57, 24.658], [0.158, 1.514, 24.619], [10.386, 9.235, 19.33], [3.66, 8.14, 23.122], [7.153, 6.773, 24.601], [5.384, 6.489, 20.625], [7.229, 0.878, 16.849], [8.906, 7.671, 19.024], [7.166, 2.272, 21.018], [8.9, 6.729, 22.643], [7.163, 9.57, 24.663], [3.801, 5.287, 20.329], [9.284, 2.202, 18.782], [0.173, 5.315, 20.704], [1.908, 5.481, 24.231], [6.996, 5.406, 20.407], [7.153, 2.887, 23.155], [3.606, 7.857, 20.946], [3.35, 3.636, 19.136], [8.906, 5.481, 24.233], [1.77, 2.406, 19.075], [7.138, 7.915, 21.011], [5.411, 0.219, 24.247], [1.912, 1.476, 22.667], [0.093, 3.883, 19.084], [8.908, 9.258, 22.841], [1.912, 0.219, 24.244], [5.002, 3.677, 15.245], [1.843, 1.112, 20.582], [5.336, 2.006, 16.869], [5.478, 7.573, 18.929], [5.39, 8.436, 14.329], [10.314, 10.132, 13.034], [6.621, 3.568, 13.343], [0.369, 7.859, 20.809], [3.508, 3.164, 17.091], [1.806, 4.963, 18.841], [5.74, 1.974, 12.058], [7.146, 5.744, 17.378], [1.496, 10.035, 15.521], [1.279, 0.22, 11.522], [7.006, 8.506, 17.113], [2.746, 4.214, 12.564], [1.296, 2.452, 11.608], [3.373, 9.556, 14.713], [1.477, 8.653, 11.239], [0.11, 0.112, 20.863], [9.857, 1.007, 15.447], [3.804, 9.316, 18.955], [7.048, 9.718, 15.485], [3.559, 8.327, 16.628], [1.331, 6.778, 16.258], [10.392, 5.395, 15.148], [3.655, 0.178, 20.708], [5.922, 10.278, 19.694]]}, "structure_after_r2SCAN": {"cell_angstrom": [10.5, 10.5, 30.0], "elements": "Si O Si Si Si O O Si O O Si O O O O O Si O Si O O O O Si O Si Si O O O O Si O O O Si Si Si O O O Si Si Si Si O Si O O O O O O Si O O Si O O O O O O O O O Si O O Si O O Hf Hf O O O O Hf O Hf O O O O O O O Hf O O O O Hf Hf O O O Hf Hf O O Hf Hf O O O Hf O O O O O O O Hf Hf O Hf O O O O O O O O Hf O Hf O Hf Hf O O Hf O Hf O Hf O Hf Hf O O O La O O O O La O Pa O La O Pa O O O Pa Pa O O La O O", "tags": "000101000001100001110101011000110100001110110110101011000011010011101011212221211122111211212222122122212211221122212211112211121211211221221111111111111111111111111111", "positions_angstrom": [[4.517, 4.554, 6.317], [3.075, 4.313, 7.01], [4.161, 9.939, 6.334], [10.222, 3.238, 12.001], [8.043, 7.101, 6.4], [4.361, 0.64, 10.336], [4.951, 3.144, 5.66], [3.866, 0.668, 8.815], [1.1, 3.578, 8.677], [8.564, 9.489, 8.766], [5.426, 1.963, 6.677], [9.951, 0.462, 10.419], [8.334, 3.014, 14.81], [9.339, 2.092, 8.405], [1.422, 2.11, 6.57], [8.844, 5.83, 5.803], [1.598, 0.598, 7.15], [0.013, 4.387, 13.029], [5.779, 0.738, 11.247], [7.158, 0.467, 10.399], [9.036, 8.365, 6.462], [4.699, 4.946, 12.045], [6.899, 2.22, 7.243], [9.149, 8.839, 13.065], [2.257, 0.732, 8.629], [5.86, 5.866, 11.366], [8.55, 10.103, 10.276], [7.51, 6.721, 7.897], [4.508, 1.939, 8.031], [8.569, 0.456, 6.508], [2.577, 0.353, 13.154], [2.303, 6.943, 17.039], [5.689, 4.797, 7.424], [9.737, 9.737, 17.399], [2.621, 10.382, 6.115], [6.006, 6.187, 8.196], [9.541, 4.578, 6.519], [8.461, 1.982, 7.024], [5.561, 7.394, 11.859], [5.764, 5.961, 9.753], [8.639, 8.979, 11.436], [9.264, 9.726, 7.298], [3.261, 4.298, 15.936], [10.164, 10.004, 15.888], [1.624, 3.633, 7.124], [9.908, 3.776, 17.011], [8.824, 1.615, 14.127], [5.227, 0.574, 5.862], [3.409, 5.695, 16.838], [0.638, 4.596, 6.259], [10.202, 7.546, 13.084], [5.017, 7.252, 7.475], [9.289, 2.08, 12.654], [5.979, 8.538, 12.851], [9.304, 4.631, 8.152], [4.519, 5.859, 5.326], [5.155, 7.275, 5.849], [0.322, 10.137, 7.343], [2.006, 7.365, 18.632], [5.601, 9.956, 12.222], [6.736, 7.377, 5.465], [7.528, 0.669, 13.978], [4.384, 8.617, 5.428], [4.37, 9.854, 7.974], [7.205, 5.277, 12.004], [9.633, 3.651, 10.568], [1.278, 7.602, 12.532], [8.979, 3.137, 6.002], [1.81, 6.223, 11.988], [10.008, 3.449, 9.037], [2.259, 8.137, 13.752], [7.505, 8.452, 13.475], [3.239, 2.812, 23.165], [1.55, 6.376, 20.431], [8.482, 1.401, 22.68], [3.241, 1.44, 24.639], [1.492, 3.93, 22.863], [4.88, 0.58, 15.289], [-0.26, 2.815, 23.16], [1.365, 9.999, 19.129], [4.922, 1.411, 20.564], [7.809, 5.753, 15.546], [4.988, 1.401, 22.679], [3.237, 6.699, 24.61], [9.162, 9.066, 14.975], [-0.315, 2.63, 21.016], [3.194, 2.616, 21.002], [1.494, 9.186, 22.851], [6.772, 8.815, 19.162], [4.766, 2.506, 18.895], [6.74, 4.26, 24.684], [8.147, 10.182, 19.618], [3.236, 4.257, 24.685], [-0.257, 8.07, 23.131], [4.988, 5.408, 24.249], [8.488, 3.927, 22.868], [3.789, 0.316, 17.577], [3.245, 9.496, 24.669], [8.492, 0.145, 24.257], [8.567, 1.389, 20.595], [4.987, 3.928, 22.873], [-0.258, 4.26, 24.678], [6.742, 8.066, 23.135], [8.342, 2.538, 16.898], [-0.261, 6.7, 24.603], [4.985, 6.655, 22.657], [6.571, 3.412, 17.057], [8.477, 6.245, 20.48], [4.997, 9.184, 22.854], [1.492, 6.659, 22.653], [8.574, 5.026, 18.86], [2.062, 4.43, 14.903], [6.737, 1.442, 24.64], [-0.256, 9.497, 24.669], [-0.259, 1.441, 24.63], [9.966, 9.211, 19.358], [3.244, 8.067, 23.133], [6.737, 6.7, 24.612], [4.987, 6.487, 20.619], [6.917, 0.899, 16.864], [8.484, 7.646, 19.0], [6.747, 2.208, 21.031], [8.484, 6.656, 22.654], [6.746, 9.497, 24.674], [3.439, 5.241, 20.319], [8.885, 2.197, 18.801], [-0.219, 5.278, 20.728], [1.491, 5.408, 24.242], [6.597, 5.413, 20.401], [6.737, 2.814, 23.166], [3.192, 7.802, 20.961], [2.966, 3.582, 19.15], [8.489, 5.408, 24.244], [1.384, 2.362, 19.082], [6.714, 7.921, 21.012], [4.994, 0.146, 24.258], [1.495, 1.403, 22.678], [-0.29, 3.86, 19.124], [8.492, 9.185, 22.852], [1.495, 0.146, 24.255], [4.615, 3.73, 15.204], [1.434, 1.063, 20.59], [5.0, 1.994, 16.856], [5.063, 7.582, 18.916], [5.203, 8.592, 14.317], [10.152, 10.191, 13.057], [6.414, 3.752, 13.442], [-0.066, 7.806, 20.808], [3.165, 3.143, 17.09], [1.43, 4.921, 18.881], [5.758, 2.117, 12.019], [6.817, 5.805, 17.361], [1.237, 10.068, 15.628], [1.152, 0.287, 11.613], [6.679, 8.544, 17.071], [2.596, 4.309, 12.631], [1.178, 2.504, 11.698], [3.166, 9.672, 14.854], [1.355, 8.747, 11.358], [-0.313, 0.076, 20.872], [9.602, 1.065, 15.505], [3.381, 9.292, 18.897], [6.879, 9.779, 15.474], [3.194, 8.288, 16.661], [0.944, 6.766, 16.276], [10.045, 5.356, 15.127], [3.246, 0.128, 20.663], [5.454, 10.255, 19.569]]}, "run_times": ["melt and quench of 2 cells with the learned potential PET-MAD, 64 runs (168 atoms): 1,933 to 6,230 s each on 4 vCPUs (AMD EPYC, Intel Xeon).", "r²SCAN relaxation, 128 runs (168 atoms): 371 to 2,107 s each on 16 vCPUs (AMD EPYC, Intel Xeon).", "HSE06 single point, 4 runs (168 atoms): 621 to 896 s each on 16 vCPUs (AMD EPYC, Intel Xeon)."]}